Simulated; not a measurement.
{"formula": "Ca3Pt5Al6", "space_group": "Pmmn", "property": "orbital make-up of the electronic states", "method": {"name": "r²SCAN, with Löwdin's projections of the states", "program": "our DFT code", "known_error": "In our tests on 61 crystals, our DFT code and VASP agreed within 0.05 eV on a centre and 1 point on a share nine times in ten, but another choice of orbitals often changes a share by 10 to 60% of itself, and typically moves a centre by 0.1 eV, or by 0.3 for an early metal's d and 0.7 for a metal's p."}, "notes": ["Our DFT code projects the states on free atoms' orbitals, made orthogonal by Löwdin's method, and our own script averages over energy, so counts and shares are approximate.", "A shell's centre is the mean energy of the middle 80% of its filled states, over all its element's atoms, and its marks are the means around their 10% and 90% points. Its count includes its share of the bonds, so a formally empty shell has one too.", "Energies are from the Fermi level, and states are counted down to −12 eV, or −17 for Al 3p. A shell may have gaps between its marks, so its centre is a mean and needn't be a level. Weight in a distant band can pull a mark far out, and the centre too.", "Densities of states are of both spins, and are converged to about 5%, except beside narrow peaks and in dips. Those at the Fermi level are averaged over about 0.1 eV, so beside a steep edge they take in its tail.", "The rest of the states lies in shells that aren't named, such as most elements' outer s, or in no orbital, as between the atoms. Most metals' empty p shells aren't projected on, so their neighbours' counts and shares take in part of that weight.", "The empty d shell of Ca is projected on for the shares, and not for the counts.", "The d shell of Ca is wide enough to take in part of the neighbours' states, so its weight at the Fermi level can be too high.", "These states are calculated without spin–orbit coupling, which would split Pt 5d."], "values": {"filled_shells": {"Pt 5d": {"electrons_per_atom": 9.2, "centre_eV": -3.8, "lower_mark_eV": -5.3, "upper_mark_eV": -2.4}, "Al 3p": {"electrons_per_atom": 2.3, "centre_eV": -3.46, "lower_mark_eV": -7.0, "upper_mark_eV": -0.4}}, "states_at_the_fermi_level_per_eV_per_atom": 0.43, "mean_states_per_eV_per_atom_in_ranges_from_the_fermi_level": {"−1.5 to 0 eV": 0.37, "−0.3 to 0 eV": 0.42, "0 to 0.3 eV": 0.43, "0 to 1.5 eV": 0.35}, "shares_at_the_fermi_level_percent": {"Al 3p": 47, "Pt 5d": 18, "Ca 3d": 17, "the rest": 18}, "states_at_the_fermi_level_per_eV_per_atom_of_its_element": {"Ca 3d": 0.33, "Pt 5d": 0.22, "Al 3p": 0.47}}, "structure": {"origin_choice": 2, "cell": {"a": 4.201, "b": 12.78, "c": 9.467}, "sites": [["Ca", "2a", 0.25, 0.25, 0.2325], ["Ca", "4e", 0.25, 0.5547, 0.2518], ["Pt", "2a", 0.25, 0.25, 0.6904], ["Pt", "4e", 0.25, 0.1345, 0.9584], ["Pt", "4e", 0.25, 0.5917, 0.6326], ["Al", "2b", 0.25, 0.75, 0.0809], ["Al", "2b", 0.25, 0.75, 0.4672], ["Al", "4e", 0.25, 0.0942, 0.5152], ["Al", "4e", 0.25, 0.565, 0.9183]], "relaxed_in": "r²SCAN", "starting_structure": "a calculated one from the Alexandria database"}, "ground_state": {"method": "r²SCAN", "program": "our DFT code", "energy_above_hull_meV_per_atom": 18, "magnetic_order": "none"}, "notes_on_the_results": {"notes": ["Within 1.5 eV of the Fermi level the density of states, per eV and atom and averaged over about 0.1 eV, is highest (0.44) at +0.05 eV. It stays above half of that from −2.53 to +1.38 eV, which reaches beyond those 1.5 eV. Within 1.5 eV of the Fermi level it is lowest (0.20) at the upper end of that range."]}, "run_times": {"this_property": ["Our DFT code, r²SCAN single point with density of states, 2 runs (28 atoms, 108 k-points, 672-point k-mesh for the density of states): 57 s to 2.5 min each on 16 vCPUs.", "Of these, the runs added for the analysis of the shells (methods run: r²SCAN) used 41 vCPU-minutes.", "Of these, the runs added for the analysis of the Fermi level (methods run: r²SCAN) used 15 vCPU-minutes.", "A calculation may also rest on runs that weren't added for it."]}}